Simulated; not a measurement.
{"formula": "Sn2O(SO4)", "space_group": "P-42_1c", "property": "point defect", "of": {"defect": "Sb on Sn's site", "site": ["Sn", "8e", 0.005, 0.1618, 0.1337]}, "method": {"name": "HSE06 supercell at one k-point, with the atoms held where r²SCAN left them after a search in PBEsol, and corrected for its size", "program": "VASP 6.6.1, with our DFT code for the band gap and the permittivities, and pydefect 0.10.1 for the correction"}, "notes": ["Only the nearest neighbours are listed, so longer bonds may be left out.", "The remaining notes are on the crystal's structure and ground state.", "The gap in r²SCAN is typically 20 to 30% too narrow, by our tests."], "caution": "Some of these results are doubtful; see the notes after them.", "structure": {"cell": {"a": 10.979, "c": 8.974}, "sites": [["Sn", "8e", 0.005, 0.1618, 0.1337], ["Sn", "8e", 0.0154, 0.2896, 0.757], ["S", "8e", 0.2072, 0.7925, 0.5078], ["O", "8e", 0.0169, 0.1266, 0.8881], ["O", "8e", 0.102, 0.8322, 0.5989], ["O", "8e", 0.1521, 0.321, 0.438], ["O", "8e", 0.1583, 0.7151, 0.0055], ["O", "8e", 0.1653, 0.1871, 0.65]], "relaxed_in": "r²SCAN", "starting_structure": "a calculated one from the Materials Project"}, "values": {"host_band_gap_eV": 4.59, "stable_charges": null, "transition_levels": [{"charges": "+1/-1", "above_valence_band_eV": 3.13, "below_conduction_band_eV": 1.46}, {"charges": "-1/-3", "above_valence_band_eV": null, "below_conduction_band_eV": null}]}, "ground_state": {"method": "r²SCAN", "program": "our DFT code", "energy_above_hull_meV_per_atom": 164, "magnetic_order": "none"}, "notes_on_the_results": {"notes": ["Charges from +1 to −3 were calculated, in a supercell of 128 atoms whose images lie 14.2 Å apart. There, at one mean-value k-point, away from Γ, VASP relaxed 22 defect structures with PBEsol, and then, with r²SCAN, the best at each charge that the defect held. A relaxation stops, often at its first step in the second functional, once it is predicted to gain under 4 meV more in the first or 8 meV in the second, and that gain is counted. One that runs out of steps may have up to 50 meV left. The size correction (after Kumagai and Oba) uses a static permittivity of 15.7 to 17.3 by axis. Of two sites it is on the one that is lowest at a charge of +1, by 0.30 eV in PBEsol. Its other charges were started only there, and on another site its levels may differ.", "VASP then ran HSE06 on five of the defect's structures and on the perfect cell, with the atoms held. Those are the states that were stable in r²SCAN or might become so, and the hybrid hasn't tested any other charge. The valence-band top is the perfect cell's highest level, moved by r²SCAN's step from its k-point to the true top, and the gap of 4.6 eV is HSE06's by our DFT code. These values leave out spin–orbit coupling, which narrows the ground state's gap by 0.02 eV.", "The study in r²SCAN has these doubts. At a charge of −3, but for the move of the conduction-band bottom to HSE06's, electrons are bound hardly more deeply than in the perfect crystal, if at all, and may lie on the host. So that charge isn't counted. Whether a charge more negative than −1 is stable isn't known, since that turns on an energy that this method can't give. The hybrid ran only on its structures, so a level beside a charge of −3 isn't settled here either.", "As the Fermi level rises through the gap, the defect's charge seems to go from +1 to −1, then −3. (+1/−1) lies 3.13 eV above the valence-band top and 1.46 eV below the conduction-band bottom. It takes more than one electron at once (negative U), and there the charge 0 lies 0.15 eV higher. (−1/−3) isn't settled, and came out 3.49 eV above the valence-band top and 1.10 eV below the conduction-band bottom. It takes more than one electron at once (negative U), and there the charge −2 lies 0.28 eV higher.", "Counting from the valence-band top, the study from r²SCAN's energies, in the same gap, has (+1/−1) at 3.07 eV; (−1/−3) at 3.48 eV. Not all of that study's levels are settled.", "At a charge of +1, it has 4 O at 1.99 to 2.42 Å, where Sn had 4 O at 2.16 to 2.52 Å. At a charge of −1, it has 4 O at 2.15 to 2.60 Å, where Sn had 4 O at 2.16 to 2.52 Å (of which 2 O are now 3.21 to 3.43 Å away), and lies 1.1 Å off the site. At a charge of −3, it has 2 O at 2.38 to 2.63 Å, where Sn had 4 O at 2.16 to 2.52 Å (of which 3 O are now 3.56 to 4.02 Å away), and lies 1.6 Å off the site.", "HSE06 often makes so wide a gap too narrow, by a few tenths of an eV or, in the widest, by over 2 eV, so levels may lie further from one edge or both than is given, and one just inside the true gap may be missed.", "The remaining notes are on the crystal's structure and ground state.", "Learned potentials relaxed some other structures of this formula and put them higher, and DFT didn't calculate them, so one may still be lower."], "on_the_method": {"known_error": "Twenty donors' levels were 0.13 eV from measured ones on average, but the eight deeper than 0.1 eV were 0.3 off and the worst 1.2."}}, "run_times": {"this_property": ["Our DFT code, r²SCAN single point, 2 runs (64 atoms): 30 s (3×3×3 k-mesh) and 2.2 min (54 k-points) on 4 vCPUs (Intel Xeon).", "Our DFT code, HSE06 single point (64 atoms, 4 k-points): 5.3 min on 32 vCPUs (Intel Xeon).", "Our DFT code, r²SCAN single point with band energies (64 atoms, 16 k-points, bands at 4 k-points): 25 s on 16 vCPUs (Intel Xeon).", "Our DFT code, r²SCAN DFPT Γ-point phonons, permittivity and Born charges with their ground state (64 atoms, 3×3×3 k-mesh, further k-points of its own for the field's response): 9.2 min on 16 vCPUs (AMD EPYC).", "pydefect, finite-size charge corrections, 27 runs: 2 to 3 s each on 4 vCPUs, summing to 61 s.", "Its runs, timed or not, include those on the perfect crystal, and the semilocal search for the defect's structures."]}}